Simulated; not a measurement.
{"formula": "CaLa3Al8", "space_group": "P3m1", "property": "relaxed structure and formation energy", "method": {"name": "r²SCAN", "program": "dft", "known_error": "On alloys and other crystals with few anions or none in our tests, it missed measured formation enthalpies by 0.05 eV per atom and volumes by 1.5% on average. Its competing phases and elements may have used any of our builds. Put on one zero, their energies agreed within 0.13 meV per atom in nine of ten, but about one magnetic run in fifty ended in another state."}, "notes": ["A learned potential took the relaxation's first steps, and DFT finished it. No distortion of lower symmetry was looked for, except any that an order of spins or orbitals brings, so the crystal may be unstable against one.", "The hull is built from a list of measured and predicted phases of these elements, in the same method. Most of those were relaxed by a learned potential and then loosely by DFT, which in a few left the potential's cell as it was.", "The states at the Fermi level are averaged over about 0.1 eV.", "A label such as La1 counts that element's sites, in the structure's order.", "The formation energy is relative to fcc Ca, double hcp La and fcc Al."], "caution": "Some of these results are doubtful; see the notes after them.", "structure": {"cell": {"a": 5.732, "c": 9.371}, "sites": [["Ca", "1a", 0, 0, 0], ["La", "1a", 0, 0, 0.3659], ["La", "1b", "1/3", "2/3", 0.5061], ["La", "1b", "1/3", "2/3", 0.8658], ["Al", "1c", "2/3", "1/3", 0.4293], ["Al", "1c", "2/3", "1/3", 0.9343], ["Al", "3d", 0.4964, 0.5036, 0.1822], ["Al", "3d", 0.8365, 0.1635, 0.684]], "relaxed_in": "r²SCAN", "before_relaxation": {"source": "a calculated one from the Alexandria database", "space_group": "P3m1", "cell": {"a": 5.753, "c": 9.346}, "sites": [["Ca", "1a", 0, 0, 0], ["La", "1a", 0, 0, 0.3648], ["La", "1b", "1/3", "2/3", 0.5059], ["La", "1b", "1/3", "2/3", 0.8679], ["Al", "1c", "2/3", "1/3", 0.4296], ["Al", "1c", "2/3", "1/3", 0.9353], ["Al", "3d", 0.4952, 0.5048, 0.1829], ["Al", "3d", 0.8379, 0.1621, 0.6836]]}}, "values": {"formation_energy_eV_per_atom": -0.472, "energy_above_hull_meV_per_atom": 25, "cohesive_energy_eV_per_atom": 4.02, "band_gap_eV": 0.0, "states_at_fermi_level_per_eV_per_atom": 0.55, "unenhanced_sommerfeld_coefficient_mJ_per_K2_per_mol_of_atoms": 1.3, "density_g_per_cm3": 4.19, "volume_Å3_per_atom": 22.22, "magnetic_order": "none", "dimensions_of_bonding": 3, "is_polar": true, "nearest_neighbours_Å": {"Al–Al": 2.8, "La–Al": 3.32, "Ca–Al": 3.34}, "neighbours": {"Ca": "12 Al (6 at 3.34, 3 at 3.37 and 3 at 3.38 Å) and 4 La (1 at 3.43 and 3 at 3.54 Å)", "La1": "12 Al (6 at 3.34, 3 at 3.36 and 3 at 3.39 Å), 1 Ca at 3.43 Å and 3 La at 3.56 Å", "La2": "12 Al (6 at 3.32, 3 at 3.39 and 3 at 3.44 Å) and 4 La (1 at 3.37 and 3 at 3.56 Å)", "La3": "12 Al (6 at 3.33, 3 at 3.37 and 3 at 3.38 Å), 1 La at 3.37 Å and 3 Ca at 3.54 Å", "Al1": "6 Al (3 at 2.87 and 3 at 2.92 Å) and 6 La (3 at 3.36 and 3 at 3.39 Å) [icosahedron]", "Al2": "6 Al (3 at 2.87 and 3 at 2.89 Å), 3 Ca at 3.37 Å and 3 La at 3.37 Å [icosahedron]", "Al3": "6 Al (2 at 2.80, 2 at 2.87 and 2 at 2.93 Å), 2 Ca at 3.34 Å and 4 La (2 at 3.34, 1 at 3.38 and 1 at 3.44 Å) [icosahedron]", "Al4": "6 Al (2 at 2.81, 1 at 2.89 and 3 at 2.92 Å), 5 La (2 at 3.32, 2 at 3.33 and 1 at 3.39 Å) and 1 Ca at 3.38 Å [icosahedron]"}, "lowest_mixture_of_other_formulas": [{"formula": "LaAl2", "space_group": "Fd-3m", "share_of_atoms": 0.75, "formation_energy_eV_per_atom": -0.541, "structure_is_from": "the Materials Project"}, {"formula": "CaAl2", "space_group": "Fd-3m", "share_of_atoms": 0.25, "formation_energy_eV_per_atom": -0.363, "structure_is_from": "the Materials Project"}], "energy_above_that_mixture_meV_per_atom": 25}, "notes_on_the_results": {"notes": ["Another structure of this formula, one from Alexandria in space group R3m, lies 21 meV per atom below the crystal. That structure has a formation energy of −0.492 eV per atom and 22.1 Å³ per atom, and is listed with 12 atoms in its primitive cell. On its own mesh of k-points, that structure's gap is zero in r²SCAN.", "No lower state came from starting with parallel or opposed spins."]}, "run_times": {"relaxation_and_ground_state": ["The learned potential PET-MAD, first guess at the structure, which DFT may not use (12 atoms): 10 s on 4 vCPUs (AMD EPYC).", "r²SCAN single point, 8 runs (12 atoms): from 10 s (144 k-points, light settings) to 24 s (450 k-points) on 4 vCPUs (AMD EPYC), summing to 2.4 min.", "r²SCAN single point, 2 runs (24 atoms, 72 k-points, spin-polarised, light settings): 10 to 11 s each on 16 vCPUs.", "r²SCAN relaxation, 2 runs (12 atoms): 8 s (196 k-points, 5 steps) and 15 s (450 k-points, 4 steps) on 16 vCPUs.", "r²SCAN single point with band energies (12 atoms, 240 k-points, bands at 117 k-points): 13 s on 16 vCPUs (AMD EPYC).", "Together these used 26 vCPU-minutes."]}}